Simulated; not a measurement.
{"formula": "Ca2Ga3Al", "space_group": "Cm", "property": "orbital make-up of the electronic states", "method": {"name": "r²SCAN, with Löwdin's projections of the states", "program": "our DFT code", "known_error": "In our tests on 61 crystals, our DFT code and VASP agreed within 0.05 eV on a centre and 1 point on a share nine times in ten, but another choice of orbitals often changes a share by 10 to 60% of itself, and typically moves a centre by 0.1 eV, or by 0.3 for an early metal's d and 0.7 for a metal's p."}, "notes": ["Our DFT code projects the states on free atoms' orbitals, made orthogonal by Löwdin's method, and our own script averages over energy, so counts and shares are approximate.", "A shell's centre is the mean energy of the middle 80% of its filled states, over all its element's atoms, and its marks are the means around their 10% and 90% points. Its count includes its share of the bonds, so a formally empty shell has one too.", "Energies are from the Fermi level, and states are counted down to −17 eV. A shell may have gaps between its marks, so its centre is a mean and needn't be a level. Weight in a distant band can pull a mark far out, and the centre too.", "Densities of states are of both spins, and are converged to about 5%, except beside narrow peaks and in dips. Those at the Fermi level are averaged over about 0.1 eV, so beside a steep edge they take in its tail.", "The rest of the states lies in shells that aren't named, such as most elements' outer s, or in no orbital, as between the atoms. Most metals' empty p shells aren't projected on, so their neighbours' counts and shares take in part of that weight.", "The empty d shell of Ca is projected on for the shares, and not for the counts.", "The d shell of Ca is wide enough to take in part of the neighbours' states, so its weight at the Fermi level can be too high."], "values": {"filled_shells": {"Ga 4s": {"electrons_per_atom": 1.2, "centre_eV": -6.87, "lower_mark_eV": -9.3, "upper_mark_eV": -2.9}, "Ga 4p": {"electrons_per_atom": 2.6, "centre_eV": -2.97, "lower_mark_eV": -7.1, "upper_mark_eV": -0.9}, "Al 3p": {"electrons_per_atom": 2.4, "centre_eV": -3.16, "lower_mark_eV": -7.6, "upper_mark_eV": -0.9}}, "states_at_the_fermi_level_per_eV_per_atom": 0.26, "mean_states_per_eV_per_atom_in_ranges_from_the_fermi_level": {"−1.5 to 0 eV": 0.32, "−0.3 to 0 eV": 0.21, "0 to 0.3 eV": 0.38, "0 to 1.5 eV": 0.48}, "shares_at_the_fermi_level_percent": {"Ga 4p": 35, "Ca 3d": 32, "Al 3p": 12, "Ga 4s": 10, "the rest": 10}, "states_at_the_fermi_level_per_eV_per_atom_of_its_element": {"Ca 3d": 0.25, "Ga 4s": 0.055, "Ga 4p": 0.18, "Al 3p": 0.2}}, "structure": {"cell": {"a": 10.563, "b": 4.519, "c": 7.383, "beta": 133.57}, "sites": [["Ca", "2a", 0, 0, 0], ["Ca", "2a", 0.0891, 0, 0.5922], ["Ga", "2a", 0.3829, 0, 0.5775], ["Ga", "2a", 0.3837, 0, 0.1968], ["Ga", "2a", 0.7051, 0, 0.0194], ["Al", "2a", 0.7067, 0, 0.3945]], "relaxed_in": "r²SCAN", "starting_structure": "a calculated one from the Alexandria database"}, "ground_state": {"method": "r²SCAN", "program": "our DFT code", "energy_above_hull_meV_per_atom": 17, "magnetic_order": "none"}, "notes_on_the_results": {"notes": ["Within 1.5 eV of the Fermi level the density of states, per eV and atom and averaged over about 0.1 eV, is highest (0.56) at +0.90 eV. Within 1.5 eV of the Fermi level it is lowest (0.19) at −0.35 eV."]}, "run_times": {"this_property": ["Our DFT code, r²SCAN single point with density of states, 2 runs (6 atoms, 9×9×9 k-mesh, 17×17×17 k-mesh for the density of states): 49 to 59 s each on 16 vCPUs (AMD EPYC).", "Of these, the runs added for the analysis of the shells (methods run: r²SCAN) used 16 vCPU-minutes.", "Of these, the runs added for the analysis of the Fermi level (methods run: r²SCAN) used 13 vCPU-minutes.", "A calculation may also rest on runs that weren't added for it."]}}